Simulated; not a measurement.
{"formula": "Ti2Cu3", "space_group": "I4/mmm", "property": "lattice thermal conductivity", "of": {"temperature_K": 300}, "method": {"name": "harmonic phonons by finite displacements in r²SCAN", "program": "Our DFT code for the forces and phonopy 4.13 for the interpolation, with our own scripts for the force constants and sums", "known_error": "In our tests of r²SCAN, 11 of 136 crystals with a measured structure had an imaginary mode, and in 7 crystals whose lowest mode was at 20i to 73i cm⁻¹, VASP's lay within 9 cm⁻¹ of it."}, "notes": ["The electrons are smeared by 0.15 eV, which weakens any anomaly that comes from the Fermi surface.", "The k-points can move a metal's low modes far: in our tests a denser mesh raised one by half in one metal, and made a large imaginary one real in another.", "The spectrum is that of this magnetic state, and weak moments that the real metal lacks could hide an instability.", "Wavevectors q are in the reciprocal axes of the conventional cell.", "The remaining notes are on the crystal's structure and ground state.", "A real form can lie above another if it is made at high pressure or temperature. DFT can also misrank two forms, as r²SCAN puts rutile above anatase, and hcp Co above bcc.", "r²SCAN can give a metal moments that are too large, or that the real one lacks, and can choose the wrong order."], "caution": "Some of these results are doubtful; see the notes after them.", "values": {"conductivity_W_per_m_K": null}, "structure": {"cell": {"a": 3.099, "c": 14.207}, "sites": [["Ti", "4e", 0, 0, 0.3952], ["Cu", "2a", 0, 0, 0], ["Cu", "4e", 0, 0, 0.2062]], "relaxed_in": "r²SCAN", "starting_structure": "a calculated one from the Materials Project"}, "ground_state": {"method": "r²SCAN", "program": "our DFT code", "energy_above_hull_meV_per_atom": 40, "magnetic_order": "antiferromagnetic", "kind_of_order_is_decided_in_this_method": false}, "notes_on_the_results": {"notes": ["No conductivity was calculated, since the Boltzmann equation needs every phonon to be real.", "The imaginary modes weren't calculated again with more k-points, although too few can make one where the bands are steep.", "There are imaginary modes at 5 of the 10 wavevectors that were calculated. The lowest calculated mode is 66i cm⁻¹ at q = (1/2, 1/2, 0). It has 83% of its kinetic energy on Cu and 17% on Ti, and moves the atoms mostly perpendicular to c. Cu moves furthest. So in r²SCAN the crystal would distort at 0 K, but that functional can invent such a mode in a magnetic metal. In our test it gave a stable ferromagnet (hcp Co) a mode of about 250i cm⁻¹ in two codes, where PBEsol has a real one at 266 cm⁻¹.", "The remaining notes are on the crystal's structure and ground state.", "Another structure of this formula, a measured one (COD 1525232) in space group P4/nmm, lies 38 meV per atom below the crystal.", "The magnetic order is undecided, since the lowest states are too close to rank with confidence."]}, "run_times": {"this_property": ["Our DFT code, r²SCAN single point, 27 runs (spin-polarised): from 10 s (10 atoms, 800 k-points) to 5.1 min (20 atoms, 400 k-points) on 16 vCPUs (AMD EPYC), summing to 58 min.", "Our DFT code, r²SCAN single point, 11 runs (40 atoms, 200 k-points, spin-polarised): 3.7 to 5.3 min each on 32 vCPUs (AMD EPYC), summing to 49 min.", "phonopy, phonon spectrum and thermal properties from given force constants (5 atoms): 2 s on 4 vCPUs (AMD EPYC).", "phonopy, phonon density of states from given force constants (5 atoms): 2 s on 4 vCPUs (AMD EPYC).", "Together these used 42 vCPU-hours."]}}